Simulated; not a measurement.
{"formula": "RbNa2MoO4", "space_group": "I-42m", "property": "Bader charges", "method": {"name": "r²SCAN+U (U = 2.7 eV on Mo), with Bader's analysis of the density", "program": "our DFT code", "known_error": "In our tests on over 100 crystals, our DFT code's and VASP's mean charges of an element differed by 0.01 e in the median, and by about 0.3 e at most, in perchlorates, where our DFT code's match a calculation with all the electrons."}, "notes": ["A Bader charge is not an oxidation state: in a salt it's usually smaller, and in an alloy it also counts how the atoms share the space.", "Our own script averages the atoms' charges, and gives any maximum of the density on a bond between two like atoms of a non-metal or metalloid to those atoms.", "The remaining notes are on the crystal's structure and ground state.", "The gap in r²SCAN+U may be too narrow, but a U on Mo or W can also open a gap in a crystal that is really a metal.", "r²SCAN+U can choose the wrong magnetic order, or give one to a crystal that really has none.", "A U can give moments to a compound with one d electron that really has none, as it does the metal SrVO₃, and VO₂, whose ions really pair."], "structure": {"cell": {"a": 5.9, "c": 7.661}, "sites": [["Rb", "2a", 0, 0, 0], ["Na", "4d", 0, 0.5, 0.25], ["Mo", "2b", 0, 0, 0.5], ["O", "8i", 0.1758, 0.1758, 0.3539]], "relaxed_in": "r²SCAN+U (U = 2.7 eV on Mo)", "starting_structure": "a calculated one from the Alexandria database"}, "values": {"mean_charges_e": {"Rb": 0.84, "Na": 0.87, "Mo": 2.41, "O": -1.25}, "mean_basin_volumes_Å3": {"Rb": 25.4, "Na": 9.3, "Mo": 12.8, "O": 19.1}}, "ground_state": {"method": "r²SCAN+U", "program": "our DFT code", "energy_above_hull_meV_per_atom": 50, "magnetic_order": "antiferromagnetic"}, "run_times": {"this_property": ["Our DFT code, r²SCAN+U single point with Bader charges (16 atoms, 150 k-points, spin-polarised): 52 s on 4 vCPUs (Intel Xeon)."]}}